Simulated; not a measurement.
{"formula": "Cu3InS4", "space_group": "Pmn2_1", "property": "relaxed structure and formation energy", "method": {"name": "r²SCAN", "program": "dft", "known_error": "On compounds other than oxides and halides in our tests, it missed measured formation enthalpies by 0.06 eV per atom and volumes by 1.6% on average. Its competing phases and elements may have used any of our builds. Put on one zero, their energies agreed within 0.13 meV per atom in nine of ten, but about one magnetic run in fifty ended in another state."}, "notes": ["A learned potential took the relaxation's first steps, and DFT finished it. No distortion of lower symmetry was looked for, except any that an order of spins or orbitals brings, so the crystal may be unstable against one.", "The hull is built from a list of measured and predicted phases of these elements, in the same method. Most of those were relaxed by a learned potential and then loosely by DFT, which in a few left the potential's cell as it was.", "In our tests the cohesive energies of 22 transition metals missed by 0.4 eV per atom on average, and a compound carries its elements' errors in proportion.", "The states at the Fermi level are averaged over about 0.1 eV.", "A label such as Cu1 counts that element's sites, in the structure's order.", "The formation energy is relative to fcc Cu, tetragonal In and orthorhombic S₈."], "structure": {"cell": {"a": 7.503, "b": 6.481, "c": 6.295}, "sites": [["Cu", "2a", 0, 0.1728, 0], ["Cu", "4b", 0.2496, 0.6644, 0.001], ["In", "2a", 0, 0.8379, 0.5007], ["S", "2a", 0, 0.1961, 0.6428], ["S", "2a", 0, 0.839, 0.1055], ["S", "4b", 0.2342, 0.3435, 0.144]], "relaxed_in": "r²SCAN", "before_relaxation": {"source": "a calculated one from the Alexandria database", "space_group": "Pmn2_1", "cell": {"a": 7.582, "b": 6.545, "c": 6.338}, "sites": [["Cu", "2a", 0, 0.173, 0], ["Cu", "4b", 0.2497, 0.6643, 0.0013], ["In", "2a", 0, 0.8377, 0.4997], ["S", "2a", 0, 0.1963, 0.6416], ["S", "2a", 0, 0.8387, 0.103], ["S", "4b", 0.234, 0.3434, 0.1427]]}}, "values": {"formation_energy_eV_per_atom": -0.463, "energy_above_hull_meV_per_atom": 11, "cohesive_energy_eV_per_atom": 3.7, "band_gap_eV": 0.0, "states_at_fermi_level_per_eV_per_atom": 0.61, "unenhanced_sommerfeld_coefficient_mJ_per_K2_per_mol_of_atoms": 1.43, "density_g_per_cm3": 4.71, "volume_Å3_per_atom": 19.13, "magnetic_order": "none", "dimensions_of_bonding": 3, "is_polar": true, "nearest_neighbours_Å": {"Cu–S": 2.25, "In–S": 2.48}, "neighbours": {"Cu1": "4 S (1 at 2.25, 1 at 2.26 and 2 at 2.27 Å) [CuS₄ tetrahedron, angles 102 to 111°]", "Cu2": "4 S (1 at 2.25, 2 at 2.27 and 1 at 2.29 Å) [CuS₄ tetrahedron, angles 105 to 112°]", "In": "4 S (2 at 2.48 and 2 at 2.49 Å) [InS₄ tetrahedron]", "S1": "3 Cu (1 at 2.25 and 2 at 2.27 Å) and 1 In at 2.49 Å", "S2": "3 Cu (1 at 2.26 and 2 at 2.29 Å) and 1 In at 2.49 Å", "S3": "3 Cu (1 at 2.25 and 2 at 2.27 Å) and 1 In at 2.48 Å"}, "shortest_distances_of_other_pairs_Å": {"Cu–Cu": 3.7, "Cu–In": 3.73}, "lowest_mixture_of_other_formulas": [{"formula": "Cu2InS3", "space_group": "Fdd2", "share_of_atoms": 0.75, "formation_energy_eV_per_atom": -0.535, "structure_is_from": "Alexandria"}, {"formula": "CuS", "space_group": "R-3m", "share_of_atoms": 0.25, "formation_energy_eV_per_atom": -0.293, "structure_is_from": "our own calculations"}], "energy_above_that_mixture_meV_per_atom": 11}, "notes_on_the_results": {"notes": ["Through its 4 S, each Cu shares corners with 8 Cu (Cu–S–Cu 109 to 115°) and 4 In. Through its 4 S, In shares corners with 12 Cu.", "Another structure of this formula, one built by analogy with a form of Cu₃SnS₄, in space group I-42m, lies 8 meV per atom below the crystal. That structure has a formation energy of −0.471 eV per atom and 19.2 Å³ per atom, and is listed with 8 atoms in its primitive cell. On its own mesh of k-points, that structure's gap is zero in r²SCAN.", "The CuS in the mixture lies 8 meV per atom below a measured form, which is in space group P6_3/mmc (COD 9009723).", "The relaxed crystal is itself among the listed phases, one from Alexandria.", "No lower state came from starting with parallel or opposed spins."]}, "run_times": {"relaxation_and_ground_state": ["The learned potential PET-MAD, first guess at the structure, which DFT may not use (16 atoms): 18 s on 4 vCPUs (AMD EPYC).", "r²SCAN single point, 12 runs: from 26 s (16 atoms, 120 k-points, light settings) to 2.1 min (16 atoms, 300 k-points) on 4 vCPUs, summing to 13 min.", "r²SCAN relaxation (16 atoms, 128 k-points, 5 steps): 64 s on 4 vCPUs (Intel Xeon 6975P-C).", "r²SCAN single point with band energies (16 atoms, 150 k-points, bands at 148 k-points): 3 s on one H100 GPU.", "Together these used 56 vCPU-minutes and 3 s of an H100."]}}